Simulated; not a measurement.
{"formula": "C12H34Cl2N4O2P2Pt", "space_group": "P-1", "property": "relaxed structure and formation energy", "method": {"name": "r²SCAN+rVV10", "program": "dft", "known_error": "On molecular and organic crystals with hydrogen in our tests, none with a Hubbard U, it put 14 formation energies 0.1 eV per atom below their measured enthalpies, and made volumes 5% too small, on average. Its competing phases and elements may have used any of our builds. Put on one zero, their energies agreed within 0.13 meV per atom in nine of ten, but about one magnetic run in fifty ended in another state."}, "notes": ["The values with spin–orbit coupling rest on a further run, with no atom moved. All the others leave it out.", "The hull is built from a list of measured and predicted phases of these elements, in the same method. Most of those were relaxed by a learned potential and then loosely by DFT, which in a few left the potential's cell as it was.", "In our tests the cohesive energies of 22 transition metals missed by 0.4 eV per atom on average, and a compound carries its elements' errors in proportion.", "The formation energy leaves out zero-point energy, which matters with so much hydrogen, and in our tests those of compounds rich in N–H bonds lay 0.06 to 0.19 eV per atom below their measured enthalpies.", "The cohesive energy is relative to free atoms, and not to free molecules.", "An organic compound can lie far above the hull and still keep, since its bonds change only over high barriers.", "The groups are judged by their atoms' distances, and leave out bonds to metals.", "A label such as N1 counts that element's sites, in the structure's order.", "Our list of phases has no other structure of this formula, so none was compared.", "In a crystal of molecules, the gap in r²SCAN+rVV10 was typically 35 to 45% narrower than by G₀W₀ in our tests."], "structure": {"cell": {"a": 8.007, "b": 8.379, "c": 9.493, "alpha": 109.66, "beta": 107.46, "gamma": 105.07}, "sites": [["N", "2i", 0.3373, 0.3624, 0.1969], ["N", "2i", 0.3975, 0.1603, 0.0283], ["H", "2i", 0.0142, 0.2434, 0.652], ["H", "2i", -0.0053, 0.3643, 0.3373], ["H", "2i", 0.1639, 0.1363, 0.7245], ["H", "2i", 0.1333, 0.5729, 0.4348], ["H", "2i", 0.1666, 0.6627, 0.0646], ["H", "2i", 0.1697, 0.3439, 0.8669], ["H", "2i", 0.1866, 0.2064, 0.4431], ["H", "2i", 0.2833, 0.7475, 0.2832], ["H", "2i", 0.2634, 0.4082, 0.2616], ["H", "2i", 0.295, 0.0648, 0.5047], ["H", "2i", 0.3034, 0.683, 0.8666], ["H", "2i", 0.3791, 0.8712, 0.1852], ["H", "2i", 0.3601, 0.0486, 0.9205], ["H", "2i", 0.3921, 0.1939, 0.4105], ["H", "2i", 0.3692, 0.5297, 0.6437], ["H", "2i", 0.4312, 0.3997, 0.7497], ["H", "2i", 0.4477, 0.6172, 1.0008], ["Pt", "1a", 0, 0, 0], ["C", "2i", 0.0792, 0.2145, 0.7543], ["C", "2i", 0.2479, 0.7869, 0.1828], ["C", "2i", 0.2667, 0.1884, 0.0821], ["C", "2i", 0.2611, 0.117, 0.4132], ["C", "2i", 0.4373, 0.6661, 0.9061], ["C", "2i", 0.4609, 0.5389, 0.7605], ["P", "2i", 0.1066, 0.9222, 0.2123], ["O", "2i", 0.0921, 0.46, 0.3343], ["Cl", "2i", 0.2352, 0.8341, 0.6494]], "relaxed_in": "r²SCAN+rVV10", "before_relaxation": {"source": "a measured one from the Crystallography Open Database", "space_group": "P-1", "cell": {"a": 8.38, "b": 8.562, "c": 9.47, "alpha": 109.15, "beta": 106.71, "gamma": 107.27}, "sites": [["N", "2i", 0.3326, 0.362, 0.1966], ["N", "2i", 0.3844, 0.1626, 0.0283], ["H", "2i", 0.0145, 0.2438, 0.6653], ["H", "2i", 0.017, 0.382, 0.345], ["H", "2i", 0.1389, 0.145, 0.7189], ["H", "2i", 0.146, 0.559, 0.429], ["H", "2i", 0.1493, 0.6743, 0.0516], ["H", "2i", 0.1588, 0.3299, 0.8539], ["H", "2i", 0.2073, 0.1885, 0.4405], ["H", "2i", 0.2569, 0.7386, 0.2449], ["H", "2i", 0.2699, 0.4111, 0.2414], ["H", "2i", 0.2961, 0.0602, 0.4862], ["H", "2i", 0.3349, 0.6831, 0.8623], ["H", "2i", 0.3414, 0.8546, 0.1602], ["H", "2i", 0.3686, 0.0548, 0.9599], ["H", "2i", 0.3768, 0.1756, 0.3995], ["H", "2i", 0.3919, 0.5266, 0.6519], ["H", "2i", 0.4412, 0.4166, 0.7547], ["H", "2i", 0.4459, 0.6188, 0.9844], ["Pt", "1a", 0, 0, 0], ["C", "2i", 0.0722, 0.2154, 0.7535], ["C", "2i", 0.227, 0.7806, 0.1603], ["C", "2i", 0.2603, 0.1903, 0.0813], ["C", "2i", 0.2644, 0.1071, 0.4057], ["C", "2i", 0.4485, 0.6662, 0.9024], ["C", "2i", 0.4708, 0.5396, 0.7593], ["P", "2i", 0.1042, 0.9178, 0.2052], ["O", "2i", 0.1121, 0.4645, 0.349], ["Cl", "2i", 0.2306, 0.8378, 0.6582]]}}, "values": {"formation_energy_eV_per_atom": -0.342, "energy_above_hull_meV_per_atom": 125, "cohesive_energy_eV_per_atom": 4.07, "band_gap_eV": 4.46, "gap_is_direct": false, "least_direct_gap_eV": 4.5, "density_g_per_cm3": 1.88, "volume_Å3_per_atom": 9.19, "magnetic_order": "none", "formation_energy_with_spin_orbit_eV_per_atom": -0.341, "band_gap_with_spin_orbit_eV": 4.37, "least_direct_gap_with_spin_orbit_eV": 4.41, "covalent_groups_of_non_metals_per_formula_unit": {"C3H6N2": 2, "C3H9P": 2, "H2O": 2}, "dimensions_of_bonding": 0, "is_polar": false, "nearest_neighbours_Å": {"H–O": 0.98, "N–H": 1.02, "H–C": 1.09, "N–C": 1.33, "C–P": 1.81, "Pt–C": 2.02, "H–Cl": 2.16}, "neighbours": {"N1 and N2": "1 H at 1.02 to 1.03 Å and 2 C at 1.33 to 1.47 Å (C–N–C 111 to 112°)", "H1, H3, H5, H6, H7, H8, H10, H11, H12, H14, H15, H16 and H17": "1 C at 1.09 to 1.10 Å", "H2 and H4": "1 O at 0.98 Å, facing 1 Cl at 2.16 to 2.20 Å (O–H···Cl 175 to 176°)", "H9": "1 N at 1.03 Å, facing 1 O at 1.79 Å (N–H···O 168°)", "H13": "1 N at 1.02 Å, facing 1 Cl at 2.29 Å (N–H···Cl 166°)", "Pt": "2 C at 2.02 Å (180° apart) and 2 P at 2.31 Å [PtC₂P₂ square]", "C1, C2 and C4": "3 H at 1.09 Å and 1 P at 1.81 Å", "C3": "2 N at 1.33 Å (109° apart) and 1 Pt at 2.02 Å", "C5 and C6": "2 H at 1.09 to 1.10 Å (109° apart), 1 N at 1.47 Å and 1 C at 1.53 Å (N–C–C 102°)", "P": "3 C at 1.81 Å and 1 Pt at 2.31 Å", "O": "2 H at 0.98 Å (106° apart)", "Cl": "2 H at 2.16 and 2.20 Å (74° apart)"}, "lowest_mixture_of_other_formulas": [{"formula": "CH4", "space_group": "I-43m", "share_of_atoms": 0.435, "formation_energy_eV_per_atom": -0.258, "structure_is_from": "the Materials Project"}, {"formula": "NH4Cl", "space_group": "P-43m", "share_of_atoms": 0.21, "formation_energy_eV_per_atom": -0.706, "structure_is_from": "the Materials Project"}, {"formula": "C", "share_of_atoms": 0.123}, {"formula": "NH4PO2N2H4", "space_group": "P2_1/c", "share_of_atoms": 0.113, "formation_energy_eV_per_atom": -0.828, "structure_is_from": "the Materials Project"}, {"formula": "(NH4)4P2O7", "space_group": "C2/c", "share_of_atoms": 0.078, "formation_energy_eV_per_atom": -1.087, "structure_is_from": "the Materials Project"}, {"formula": "PtP2", "space_group": "Pa-3", "share_of_atoms": 0.027, "formation_energy_eV_per_atom": -0.797, "structure_is_from": "the Materials Project"}, {"formula": "Pt5P2", "space_group": "C2/c", "share_of_atoms": 0.012, "formation_energy_eV_per_atom": -0.434, "structure_is_from": "the Materials Project"}], "energy_above_that_mixture_meV_per_atom": 125}, "measured": ["Measured at 153 K: a = 8.380 Å, b = 8.562 Å, c = 9.470 Å, α = 109.15°, β = 106.71° and γ = 107.27° (Flores-Figueroa et al., Chemical communications (Cambridge, England), 2009; COD 7105157). The relaxed volume is 5.5% smaller. In the measured cell, the relaxed fractional coordinates put every atom but H within 0.22 Å of its measured place, and every H within 0.35 Å. A measured place of H is often rough, above all where it was found with X-rays, which hardly see H and put it too near the atom that it is bonded to."], "notes_on_the_results": {"notes": ["DFT reaches this structure both by itself and after a learned potential has taken the relaxation's first steps. No distortion of lower symmetry was looked for, except any that an order of spins or orbitals brings, so the crystal may be unstable against one.", "Its volume ends 5% smaller than in the measured structure from which it began. The calculation leaves out thermal and zero-point expansion.", "The strongest bonds, judged by their lengths, form separate PtC₁₂P₂N₄H₃₀ and H₂O groups and single Cl atoms, and the shortest contact between those is H–O at 1.79 Å. Between atoms other than H it is N–O at 2.81 Å.", "The formation energy is relative to N₂ molecules, H₂ molecules, fcc Pt, graphite, black P (measured enthalpies usually start from red P or else from white P, which lies higher), O₂ molecules and Cl₂ molecules.", "No moments survive from a start with parallel spins.", "The band gap is indirect, from the zone-boundary point k = (0.5, 0, −0.5) to a point near k = (−0.16, 0.22, 0.17). The least direct gap lies at a point near k = (−0.3, 0.18, 0.28). Here k is in the reciprocal axes of the conventional cell."]}, "run_times": {"relaxation_and_ground_state": ["The learned potential PET-MAD, first guess at the structure, which DFT may not use (57 atoms): 41 s on 4 vCPUs (AMD EPYC).", "r²SCAN+rVV10 single point, 3 runs (57 atoms): from 9 s (18 k-points) to 19 s (3×3×3 k-mesh, spin-polarised) on 16 vCPUs (AMD EPYC), summing to 44 s.", "r²SCAN+rVV10 relaxation, 4 runs (57 atoms): from 17 s (3×3×3 k-mesh, 2 steps) to 36 s (3×3×3 k-mesh, 12 steps) on 16 vCPUs (AMD EPYC), summing to 1.7 min.", "r²SCAN+rVV10 single point with band energies, 4 runs (57 atoms, 3×3×3 k-mesh): from 15 s (bands at 15 k-points) to 40 s (bands at 98 k-points) on 16 vCPUs (AMD EPYC), summing to 1.7 min.", "r²SCAN+rVV10+SOC single point with band energies (57 atoms, 18 k-points, bands at 15 k-points): 33 s on 16 vCPUs (AMD EPYC).", "Together these used 77 vCPU-minutes."]}}